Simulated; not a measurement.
{"formula": "TaZnAl4", "space_group": "Pmmm", "property": "relaxed structure and formation energy", "method": {"name": "r²SCAN", "program": "dft", "known_error": "On alloys and other crystals with few anions or none in our tests, it missed measured formation enthalpies by 0.05 eV per atom and volumes by 1.5% on average. Its competing phases and elements may have used any of our builds. Put on one zero, their energies agreed within 0.13 meV per atom in nine of ten, but about one magnetic run in fifty ended in another state."}, "notes": ["A learned potential took the relaxation's first steps, and DFT finished it. No distortion of lower symmetry was looked for, except any that an order of spins or orbitals brings, so the crystal may be unstable against one.", "The values with spin–orbit coupling rest on a further run, with no atom moved. All the others leave it out.", "The hull is built from a list of measured and predicted phases of these elements, in the same method. Most of those were relaxed by a learned potential and then loosely by DFT, which in a few left the potential's cell as it was.", "In our tests the cohesive energies of 22 transition metals missed by 0.4 eV per atom on average, and a compound carries its elements' errors in proportion.", "The states at the Fermi level are averaged over about 0.1 eV.", "A label such as Al1 counts that element's sites, in the structure's order.", "The formation energy is relative to bcc Ta, hcp Zn and fcc Al.", "Our list of phases has no other structure of this formula, so none was compared."], "values": {"formation_energy_eV_per_atom": -0.126, "energy_above_hull_meV_per_atom": 120, "cohesive_energy_eV_per_atom": 4.09, "band_gap_eV": 0.0, "states_at_fermi_level_per_eV_per_atom": 0.3, "unenhanced_sommerfeld_coefficient_mJ_per_K2_per_mol_of_atoms": 0.7, "density_g_per_cm3": 6.19, "volume_Å3_per_atom": 15.84, "magnetic_order": "none", "formation_energy_with_spin_orbit_eV_per_atom": -0.125, "band_gap_with_spin_orbit_eV": 0.0, "states_at_fermi_level_with_spin_orbit_per_eV_per_atom": 0.3, "dimensions_of_bonding": 3, "is_polar": false, "nearest_neighbours_Å": {"Al–Al": 2.7, "Zn–Al": 2.72, "Ta–Al": 2.76}, "neighbours": {"Ta": "10 Al (2 at 2.76 and 8 at 2.81 Å) and 2 Ta at 3.02 Å [cuboctahedron]", "Zn": "10 Al (2 at 2.72 and 8 at 2.79 Å) and 2 Zn at 3.02 Å [cuboctahedron]", "Al1": "7 Al (1 at 2.70, 4 at 2.80 and 2 at 3.02 Å), 1 Ta at 2.76 Å and 4 Zn at 2.79 Å [cuboctahedron]", "Al2": "1 Zn at 2.72 Å, 7 Al (1 at 2.78, 4 at 2.80 and 2 at 3.02 Å) and 4 Ta at 2.81 Å [cuboctahedron]"}, "lowest_mixture_of_other_formulas": [{"formula": "TaAl3", "space_group": "I4/mmm", "share_of_atoms": 0.667, "formation_energy_eV_per_atom": -0.369, "structure_is_from": "the Materials Project"}, {"formula": "Al", "share_of_atoms": 0.167}, {"formula": "Zn", "share_of_atoms": 0.167}], "energy_above_that_mixture_meV_per_atom": 120}, "structure": {"cell": {"a": 3.019, "b": 3.826, "c": 8.228}, "sites": [["Ta", "1a", 0, 0, 0], ["Zn", "1h", 0.5, 0.5, 0.5], ["Al", "2q", 0, 0, 0.336], ["Al", "2t", 0.5, 0.5, 0.1689]], "relaxed_in": "r²SCAN", "before_relaxation": {"source": "a calculated one from the Alexandria database", "space_group": "Pmmm", "cell": {"a": 3.05, "b": 3.859, "c": 8.285}, "sites": [["Ta", "1a", 0, 0, 0], ["Zn", "1h", 0.5, 0.5, 0.5], ["Al", "2q", 0, 0, 0.3354], ["Al", "2t", 0.5, 0.5, 0.1673]]}}, "notes_on_the_results": {"notes": ["No lower state came from starting with parallel or opposed spins."]}, "run_times": {"relaxation_and_ground_state": ["The learned potential PET-MAD, first guess at the structure, which DFT may not use (6 atoms): 10 s on 4 vCPUs (AMD EPYC).", "r²SCAN single point, 14 runs: from 5 s (6 atoms, 336 k-points, light settings) to 14 s (12 atoms, 196 k-points, spin-polarised, light settings) on 4 vCPUs (AMD EPYC), summing to 1.9 min.", "r²SCAN relaxation (6 atoms, 378 k-points, 6 steps): 12 s on 4 vCPUs (Intel Xeon).", "r²SCAN relaxation (6 atoms, 864 k-points, 5 steps): 9 s on 16 vCPUs (AMD EPYC).", "r²SCAN single point with band energies (6 atoms, 440 k-points, bands at 380 k-points): 3 s on 16 vCPUs (AMD EPYC).", "r²SCAN single point with density of states (6 atoms, 216 k-points, 1,728-point k-mesh for the density of states): 8 s on 4 vCPUs (AMD EPYC).", "r²SCAN+SOC single point with density of states (6 atoms, 216 k-points, 1,728-point k-mesh for the density of states): 14 s on 16 vCPUs (AMD EPYC).", "Together these used 16 vCPU-minutes."]}}